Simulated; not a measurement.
{"formula": "C14H14N4O7", "space_group": "P2_1", "property": "band gap", "method": {"name": "HSE06, without phonons or spin–orbit coupling, but for the values that name the coupling", "program": "dft", "known_error": ""}, "notes": ["Coordinates of k are in the reciprocal axes of the conventional cell."], "values": {"band_gap_eV": 2.61, "gap_type": "direct", "valence_top_at": "zone-boundary point k = (0, 0, 0.5)", "conduction_bottom_at": "zone-boundary point k = (0, 0, 0.5)", "least_direct_gap_eV": 2.61, "band_gap_with_spin_orbit_eV": 2.61}, "structure": {"cell": {"a": 6.229, "b": 7.795, "c": 15.192, "beta": 89.55}, "sites": [["C", "2a", 0.0365, 0.0022, 0.3183], ["C", "2a", 0.0551, 0.3087, 0.2671], ["C", "2a", 0.0862, 0.8397, 0.2653], ["C", "2a", 0.1372, 0.8543, 0.6777], ["C", "2a", 0.1426, 1, 0.4088], ["C", "2a", 0.2511, 0.8367, 0.9284], ["C", "2a", 0.2501, 0.6852, 0.9783], ["C", "2a", 0.2533, 0.9942, 0.969], ["C", "2a", 0.2602, -0.003, 0.0614], ["C", "2a", 0.256, 0.6866, 0.0705], ["C", "2a", 0.2662, 0.8434, 0.1107], ["C", "2a", 0.2797, 0.8888, 0.2059], ["C", "2a", 0.2889, 0.0885, 0.2062], ["C", "2a", 0.3467, 0.1547, 0.5115], ["H", "2a", 0.0486, 0.3099, 0.7772], ["H", "2a", 0.0974, 0.8523, 0.6078], ["H", "2a", 0.1361, 0.5103, 0.6691], ["H", "2a", 0.1186, 0.7285, 0.3065], ["H", "2a", 0.1896, 0.9826, 0.6957], ["H", "2a", 0.2693, 0.7642, 0.6876], ["H", "2a", 0.2496, 0.8281, 0.8575], ["H", "2a", 0.2217, 0.1871, 0.5591], ["H", "2a", 0.2527, 0.1122, 0.9316], ["H", "2a", 0.273, 0.2579, 0.0936], ["H", "2a", 0.2552, 0.5689, 0.1081], ["H", "2a", 0.4647, 0.2569, 0.5072], ["H", "2a", 0.4396, 0.1386, 0.2321], ["H", "2a", 0.4234, 0.0342, 0.5292], ["O", "2a", 0.1201, 0.8811, 0.4593], ["O", "2a", 0.1598, 0.4163, 0.2257], ["O", "2a", 0.2401, 0.3909, 0.9772], ["O", "2a", 0.257, 0.524, 0.8521], ["O", "2a", 0.2528, 0.1421, 0.4252], ["O", "2a", 0.4385, 0.1864, 0.7804], ["O", "2a", 0.4685, 0.3829, 0.6805], ["N", "2a", 0.1086, 0.1399, 0.2615], ["N", "2a", 0.2487, 0.5254, 0.9339], ["N", "2a", 0.2651, 0.135, 0.1148], ["N", "2a", 0.4783, 0.8134, 0.2506]], "relaxed_in": "r²SCAN+rVV10", "starting_structure": "a measured one from the Crystallography Open Database"}, "ground_state": {"method": "r²SCAN+rVV10", "program": "dft", "energy_above_hull_meV_per_atom": 372, "band_gap_eV": 1.9, "magnetic_order": "none"}, "notes_on_the_results": {"notes": ["The conduction bands are as low at Γ, to within 0.01 eV.", "Spin–orbit coupling doesn't change the gap in r²SCAN on this structure, and so is taken not to change HSE06's."]}, "run_times": {"this_property": ["HSE06 single point with band energies (78 atoms, 18 k-points, bands at 6 k-points): 31 s on 32 vCPUs (AMD EPYC).", "r²SCAN single point, 2 runs (78 atoms): 9 s (18 k-points) and 21 s (60 k-points) on 16 vCPUs (AMD EPYC).", "r²SCAN single point with band energies, 2 runs (78 atoms, 18 k-points): 33 s (bands at 13 k-points) and 68 s (bands at 56 k-points) on 16 vCPUs (Intel Xeon).", "r²SCAN+SOC single point with band energies (78 atoms, 18 k-points, with a search for the band edges over many further k-points): 2.7 min on 16 vCPUs (AMD EPYC).", "Together these used 94 vCPU-minutes.", "Of these, the runs added for a study of the band edges with spin–orbit coupling (methods run: r²SCAN, r²SCAN+SOC) used 78 vCPU-minutes.", "A calculation may also rest on runs that weren't added for it."]}}